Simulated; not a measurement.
{"step": "O–H → H on another O, sought towards the channel's middle, in a cell of charge +1", "site": "one of the stack's own O atoms", "place": "1.7 Å into the amorphous InGa₃Zn₂O₈ from interface 2, amorphous InGa₃Zn₂O₈ over amorphous HfO₂", "stack": "amorphous HfO₂ on amorphous InGa₃Zn₂O₈", "series": ["a proton's hop in amorphous InGa₃Zn₂O₈, towards the channel's middle, in a stack of amorphous HfO₂ on amorphous InGa₃Zn₂O₈, by its depth at interface 2, amorphous InGa₃Zn₂O₈ over amorphous HfO₂"], "model": "The clean cell has 260 atoms and is 11.0 × 11.0 Å in the plane. It repeats 14 Å of amorphous InGa₃Zn₂O₈ and 12 Å of amorphous HfO₂, with no vacuum. The periodic stack has 14 Å of amorphous InGa₃Zn₂O₈ and 12 Å of amorphous HfO₂, with two abrupt interfaces and no hydrogen. Both glasses were melted and quenched together, with walls to keep their cations from mixing, on the learned potential NEP89, and then annealed on the learned potential PET-MAD, while a restraint kept the layers from polarising along the normal. This one was chosen from 8 that r²SCAN relaxed, by their energies, gaps, built-in fields and odd coordinations. It was quenched as InGaZnO₄, and Ga then replaced half of the In, evenly in depth and on the sites with fewer neighbours. r²SCAN aged it by keeping whichever of 601 local disturbances lowered it, and relaxed its atoms and its period at a fixed area. The glass rearranged on that replacement, with atoms moving by up to 2.3 Å, so a site may have other neighbours than in the InGaZnO₄ stack. It is one model of many possible local structures.", "method": "Plane-wave PAW DFT in our DFT code, with waves that fade out about a cutoff of 510 eV and end at 561, the one k-point (¼, ¼, ¼) and 0.01 eV of Gaussian smearing. A model of springs sketched routes for this step, with its possible partners and the sides from which they meet. A learned potential followed those, and proposed 3 routes. The meta-GGA r²SCAN took a single point at each one's top, and relaxed the ends of the lowest 2, with all atoms free in a fixed lattice. It ran a climbing-image nudged elastic band of five inner images on 1 of them. The screened hybrid HSE06 then relaxed that route's ends and band again. The values in the double range-separated hybrid HISS are single points on HSE06's structures. A charge's periodic images are removed by this study's own solution of Komsa and Pasquarello's model for layered dielectrics. A band edge is the bulk's in the same functional, lined up by the potential in its layer. Every functional's start, top and end were solved with a search for lower electronic states. This is one step at one site of one model, and another mechanism can be lower. The energies have no vibrations, tunnelling or temperature.", "known_errors": "Against 10 measured activation energies of H₂'s reaction with dangling bonds and of the H's loss, with zero-point terms, HSE06 was 0.35 eV off on average (16% of their size). That missed our marks, but beat predicting no change between like cases. The others' mean misses were: HISS 0.36 eV (17%), r²SCAN 0.39 eV (18%). At the Si and Ge of a channel, its barriers counted from H₂ in the gas were on average 0.33 eV too low (21%), and its energies to free an H atom 0.48 eV too high (18%). Some of the measured barriers count from H₂ dissolved in the oxide, which could move that first error by 0.1 eV (6%) either way. Those are all in Si, SiGe, SiC or SiO₂, and no other material's, passivant's or step's energy was checked. In 162 cases drawn at random, a wider search from another seed found a top over 0.1 eV lower in r²SCAN for 11, by up to 1.05 eV (65% of its barrier). In 124 cases, VASP's r²SCAN barrier on the same structures differed by 0.01 eV on average (0.9%).", "conventions": "The reaction energy is the end's less the start's. Each is this route's own local minimum, with the reactants or the products side by side, and their lowest form can lie well under it. Atoms keep their numbers in the clean stack, but for added ones and the site's own H, which follow those, and z runs across the layers. Each near atom is given in one periodic image, so a bond may cross the cell's edge. An IAO charge is an atom's charge in our DFT code's intrinsic atomic orbitals. This thin cell's gap is wider than the bulk's, so it can hold a carrier on atoms that it would leave in a thick layer.", "bonds_in_HSE06": {"broken": ["Ga10–O231", "Ga22–O69", "Ga40–O123", "O133–H261"], "formed": ["Ga22–O68", "In32–O233", "Ga36–O102", "Zn44–O231", "O69–H261"]}, "barrier_eV": {"HSE06": 0.45, "HISS": 0.5, "r²SCAN": 0.41}, "reverse_barrier_eV": {"HSE06": 1.09, "HISS": 1.15, "r²SCAN": 1.04}, "reaction_energy_eV": {"HSE06": -0.65, "HISS": -0.65, "r²SCAN": -0.63}, "agreement_of_the_functionals": {"spread_of_the_barrier": "0.09 eV, or 20% of HSE06's barrier", "all_give_the_reaction_energy_one_sign": true}, "paths": {"HSE06": {"distance_along_it_angstrom": [0.0, 0.81, 1.68, 2.36, 3.22, 4.01, 4.78], "uncorrected_energy_eV": [0.0, 0.23, 0.47, 0.0, -0.35, -0.61, -0.65], "lengths_angstrom": {"Ga10–O231": [2.04, 2.04, 2.11, 2.33, 2.62, 2.72, 2.74], "Ga22–O68": [2.6, 2.27, 1.95, 1.93, 1.93, 1.92, 1.91], "Ga22–O69": [1.9, 2.12, 2.83, 2.94, 2.98, 3.02, 3.02], "In32–O233": [2.82, 2.87, 2.82, 2.65, 2.43, 2.37, 2.36], "Ga36–O102": [2.92, 2.96, 2.69, 2.37, 2.15, 2.12, 2.11], "Ga40–O123": [2.16, 2.13, 2.14, 2.15, 2.15, 2.27, 2.91], "Zn44–O231": [2.5, 2.48, 2.42, 2.23, 2.03, 2.0, 1.99], "O69–H261": [2.7, 2.17, 1.39, 0.99, 0.96, 0.96, 0.97], "O133–H261": [0.98, 0.97, 1.09, 1.69, 2.23, 2.92, 3.17]}}, "r²SCAN": {"distance_along_it_angstrom": [0.0, 0.88, 1.79, 2.66, 3.39, 4.3, 4.86], "uncorrected_energy_eV": [0.0, 0.15, 0.42, -0.1, -0.39, -0.6, -0.64], "lengths_angstrom": {"Ga10–O231": [2.07, 2.05, 2.14, 2.44, 2.62, 2.72, 2.73], "Ga22–O68": [2.52, 2.34, 1.97, 1.94, 1.93, 1.92, 1.92], "Ga22–O69": [1.91, 2.03, 2.76, 2.91, 2.95, 3.01, 3.01], "In32–O233": [2.84, 2.92, 2.88, 2.65, 2.46, 2.38, 2.38], "Ga36–O102": [2.93, 2.96, 2.69, 2.3, 2.16, 2.13, 2.12], "Ga40–O123": [2.16, 2.14, 2.15, 2.16, 2.18, 2.43, 2.92], "Zn44–O231": [2.43, 2.43, 2.36, 2.13, 2.03, 2.0, 1.99], "O69–H261": [2.68, 2.19, 1.41, 0.98, 0.97, 0.97, 0.97], "O133–H261": [0.98, 0.97, 1.1, 1.81, 2.34, 3.04, 3.15]}}}, "hydrogen's_vibrations_in_r²SCAN": {"moving_atoms_with_all_others_held": ["H261"], "harmonic_modes_per_cm": {"start": [787, 1026, 3270], "top": [863, 1372, 1683], "end": [718, 964, 3487]}, "note": "The top's unstable mode needs atoms that are held here, so it isn't among these, and the top's zero-point term keeps a mode too many.", "zero_point_energy_to_add_eV": {"barrier": {"H": -0.072, "D": -0.051}, "reverse_barrier": {"H": -0.078, "D": -0.055}, "reaction_energy": {"H": 0.005, "D": 0.004}}}, "rates": {"about": "Estimates as (kT/h) exp(−barrier/kT), with any zero-point term above, and with no entropy or tunnelling. They are for atoms that already lie as at that end, so the supply of a reactant isn't in them. A barrier under 0.15 eV has none, nor has a path with no top between its ends, or an end that is held or that lies over a dip. The isotope ratio is from the harmonic partition functions of the modes above. An error of 0.1 eV is a factor of 18 at 125 °C, and of 6 at 400 °C.", "forward at 125 °C": {"log10_per_second": {"HSE06": 8.1, "HISS": 7.5, "r²SCAN": 8.6}, "spread_in_decades": 1.1, "rate_over_that_with_D_for_every_moving_H": 1.9}, "forward at 400 °C": {"log10_per_second": {"HSE06": 10.3, "HISS": 9.9, "r²SCAN": 10.6}, "spread_in_decades": 0.7, "rate_over_that_with_D_for_every_moving_H": 1.4}, "reverse at 125 °C": {"log10_per_second": {"HSE06": 0.1, "HISS": -0.7, "r²SCAN": 0.7}, "spread_in_decades": 1.4, "rate_over_that_with_D_for_every_moving_H": 2.0}, "reverse at 400 °C": {"log10_per_second": {"HSE06": 5.6, "HISS": 5.1, "r²SCAN": 5.9}, "spread_in_decades": 0.8, "rate_over_that_with_D_for_every_moving_H": 1.5}}, "electrons_in_HSE06": {"gap of amorphous InGa₃Zn₂O₈, eV": 2.86, "start": {"iao_charges": {"H261": 0.37, "O69": -0.93, "O133": -0.7}}, "top": {"iao_charges": {"H261": 0.35, "O69": -0.99, "O133": -0.73}}, "end": {"iao_charges": {"H261": 0.39, "O69": -0.89, "O133": -0.81}}}, "ends_in_HSE06": {"start": [{"atom": "H261", "bonds_angstrom": {"O133": 0.979}}, {"atom": "O69", "bonds_angstrom": {"Ga36": 1.867, "Ga22": 1.896, "Zn43": 1.973}, "bond_angles_degrees": [86.1, 102.5, 160.4]}, {"atom": "O133", "bonds_angstrom": {"H261": 0.979, "Ga7": 1.943, "Ga10": 2.11, "In38": 2.255}, "bond_angles_degrees": [91.4, 92.1, 97.5, 111.8, 112.1, 149.2]}], "end": [{"atom": "H261", "bonds_angstrom": {"O69": 0.968}}, {"atom": "O69", "bonds_angstrom": {"H261": 0.968, "Zn43": 1.933, "Ga36": 1.945}, "bond_angles_degrees": [109.0, 111.4, 112.9]}, {"atom": "O133", "bonds_angstrom": {"Ga7": 1.839, "Ga10": 1.856, "In38": 2.134}, "bond_angles_degrees": [94.4, 103.1, 152.7]}]}, "near_atoms_in_HSE06_angstrom": {"start": {"H261": [-0.12, -0.36, -0.67], "O133": [-0.03, 0.5, -1.13], "O69": [0.24, -0.64, 1.98], "Ga36": [-1.43, -0.93, 1.22], "Zn43": [1.44, -1.69, 0.82], "In38": [1.63, 1.74, -0.24], "Ga10": [-1.48, 1.9, -0.5], "O222": [-2.14, 0.68, 0.77], "O181": [-1.08, -1.91, -0.31], "Ga7": [-0.97, -0.15, -2.7], "O228": [2.53, -0.04, 0.77], "O203": [-0.13, 2.81, 0.4], "O107": [-2.53, 0.81, -1.89], "O98": [2.71, 0.78, -1.92], "O123": [1.72, 2.04, 2.13], "O74": [0.53, -1.18, -3.27], "Ga22": [1.81, 0.26, 2.56], "O233": [-1.12, 2.98, -2.07], "O220": [-2.41, -2.04, 2.31], "O102": [-3.94, -1.34, -0.23], "O245": [1.93, -2.97, 2.42], "O231": [-3.31, 2.77, -0.34], "O101": [2.37, -0.45, 4.16], "Ga4": [-2.25, -1.59, 4.08], "Ga40": [3.7, 2.89, 1.96], "O68": [4.1, 1.42, 2.96], "In32": [-2.9, 4.84, -0.91], "Zn44": [5.28, 2.94, -1.01]}, "top, those over 0.1 Å from the start": {"H261": [0.0, 0.0, 0.0], "O133": [-0.06, 0.54, -0.95], "O69": [0.09, -0.47, 1.31], "Ga36": [-1.63, -1.01, 1.03], "O222": [-2.29, 0.7, 0.78], "O181": [-1.39, -2.12, -0.42], "Ga7": [-0.96, -0.19, -2.51], "O228": [2.67, -0.04, 0.78], "Ga22": [2.46, 0.42, 2.56]}, "end, those over 0.1 Å from the start": {"H261": [-0.04, 0.25, 1.98], "O133": [-0.01, 0.65, -1.17], "O69": [-0.22, -0.69, 1.84], "Ga36": [-1.92, -0.97, 0.94], "Zn43": [1.18, -1.57, 0.83], "Ga10": [-1.28, 1.84, -0.52], "O222": [-2.22, 0.9, 0.79], "O181": [-1.24, -2.06, -0.38], "Ga7": [-0.86, -0.14, -2.59], "O203": [-0.04, 2.87, 0.39], "O107": [-2.56, 0.91, -1.83], "O123": [1.34, 1.64, 2.25], "Ga22": [2.52, 0.33, 2.6], "O233": [-1.42, 3.25, -1.84], "O220": [-2.61, -2.05, 2.28], "O102": [-3.74, -1.19, -0.1], "O245": [1.84, -2.89, 2.39], "O231": [-3.83, 2.82, -0.37], "O101": [2.54, -0.54, 4.19], "Ga40": [3.87, 3.03, 1.94]}}, "run_times": ["r²SCAN relaxation in our DFT code (260 atoms): 227 s on 16 vCPUs (AMD EPYC).", "r²SCAN single point with a search for lower states in our DFT code, 4 runs (260 to 261 atoms): 201 to 287 s each on 32 vCPUs (AMD EPYC).", "sketches of the reaction's routes from a model of springs, 2 runs: 4 s each on 2 vCPUs (AMD EPYC).", "searches for saddles and their ends with a learned potential, and not DFT (261 atoms): 20 s on one shared H100.", "r²SCAN single point in our DFT code, 6 runs (261 atoms): 92 to 106 s each on 16 vCPUs (AMD EPYC, Intel Xeon).", "r²SCAN relaxation of a reaction's end in our DFT code, 12 runs (261 atoms): 182 to 316 s each on 16 vCPUs (AMD EPYC).", "r²SCAN elastic band in our DFT code, 4 runs (261 atoms): 640 to 1,391 s each on 32 vCPUs (AMD EPYC).", "HSE06 relaxation in our DFT code (260 atoms): 405 s on 32 vCPUs (AMD EPYC).", "HSE06 single point with a search for lower states in our DFT code (260 atoms): 1,134 s on 32 vCPUs (AMD EPYC).", "HSE06 relaxation of a reaction's end in our DFT code, 2 runs (261 atoms): 23 to 25 s each on one H200.", "HSE06 elastic band in our DFT code (261 atoms): 141 s on one H200.", "HSE06 single point with a search for lower states in our DFT code, 3 runs (261 atoms): 64 to 65 s each on one H200.", "HISS single point with a search for lower states in our DFT code, 3 runs (261 atoms): 78 to 95 s each on one H200.", "HISS single point with a search for lower states in our DFT code (260 atoms): 1,857 s on 32 vCPUs (Intel Xeon).", "r²SCAN displacements of hydrogen in our DFT code, 3 runs (261 atoms): 279 to 318 s each on 16 vCPUs (AMD EPYC).", "search of the reaction's routes with the learned potential PET-MAD (261 atoms): 698 s on 16 vCPUs (AMD EPYC)."]}